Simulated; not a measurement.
{"step": "a step that breaks Al136–H159 and N291–H294 and forms H159–H294, which the search gave in place of Ga• + HF → Ga–F + H", "site": "a dangling bond on Ga, backed by three N", "place": "0.6 Å into the Al₀.₂₅Ga₀.₇₅N from interface 1, the metal face, (0001), of Al₀.₂₅Ga₀.₇₅N under Si₃N₄", "stack": "Si₃N₄ on the polar faces of Al₀.₂₅Ga₀.₇₅N", "model": "The clean cell has 292 atoms and is 11.5 × 11.5 Å in the plane. It repeats 12 Å of Al₀.₂₅Ga₀.₇₅N and 11 Å of amorphous Si₃N₄, with no vacuum. In the plane the Al₀.₂₅Ga₀.₇₅N has r²SCAN's lattice constant of GaN (a = 3.184 Å). About a quarter of each plane's cations are Al, at random, but its band edges are an ordered alloy's. The film is one small network of about 3.0 g/cm³, which stands in for the glass. 10% of its atoms are H, which its band edges and permittivity leave out. Interface 1 has ten Ga–N and three Al–N bonds to the film. Interface 2 has seven N–Si bonds to the film, with three threefold N atoms left unbonded to it. Both faces' bonding was chosen by counting electrons, to fill every bond and to offset the crystal's polarisation. In r²SCAN the highest filled level, which lies mostly on N in the film, is 0.5 eV over the channel's valence edge. The cell has one twofold N atom, five fourfold N atoms and one fivefold Si atom. The cell has the bonds of a model of Si₃N₄ on the polar faces of GaN. That is one of 48 networks that were annealed by switching bonds under a model of springs, with 21 H atoms on chosen sorts of site. The learned potential PET-MAD relaxed the lowest, and r²SCAN chose among eight for a low energy, a clean gap, a small field in the channel and a usual density. The cell was aged until 47 anneals and pushes with PET-MAD proposed nothing that r²SCAN put 0.01 eV lower. r²SCAN then relaxed its atoms and its period. A real interface has many local structures, and this is only one.", "method": "Plane-wave PAW DFT in our DFT code, with waves that fade out about a cutoff of 510 eV and end at 561, the one k-point (¼, ¼, ¼) and 0.01 eV of Gaussian smearing. A model of springs sketched routes for this step, with its possible partners and the sides from which they meet. PET-MAD and another learned potential followed those, and proposed 4 routes. The meta-GGA r²SCAN took a single point at each one's top, and relaxed the ends of each, with all atoms free in a fixed lattice. It ran a climbing-image nudged elastic band of five inner images on 1 of them. That path dipped under an end, so it was run again from the dip. The values in the screened hybrid HSE06, the double range-separated hybrid HISS, the long-range corrected hybrid LC-ωPBE, r²SCAN+rVV10 and the GGA RPBE are single points on r²SCAN's structures. The periodic images of each stage's fitted dipole are removed by this study's own model of layered dielectrics. Every functional's start, top and end were solved with a search for lower electronic states. This is one step at one site of one model, and another mechanism can be lower. The energies have no vibrations, tunnelling or temperature.", "known_errors": "Against 10 measured activation energies of H₂'s reaction with dangling bonds and of the H's loss, with zero-point terms, HSE06 was 0.35 eV off on average (16% of their size). That missed our marks, but beat predicting no change between like cases. The others' mean misses were: HISS 0.36 eV (17%), r²SCAN 0.39 eV (18%). At the Si and Ge of a channel, its barriers counted from H₂ in the gas were on average 0.33 eV too low (21%), and its energies to free an H atom 0.48 eV too high (18%). Some of the measured barriers count from H₂ dissolved in the oxide, which could move that first error by 0.1 eV (6%) either way. Those are all in Si, SiGe, SiC or SiO₂, and no other material's, passivant's or step's energy was checked. In 162 cases drawn at random, a wider search from another seed found a top over 0.1 eV lower in r²SCAN for 11, by up to 1.05 eV (65% of its barrier). In 124 cases, VASP's r²SCAN barrier on the same structures differed by 0.01 eV on average (0.9%). A site alone was relaxed once from the clean stack's structure, with no search for lower forms. ", "notes": ["The path was begun for the named step, so a more direct one between these ends can be much lower.", "In r²SCAN the step between the relaxed ends differs from its name, as F293–H294 is parted at both ends.", "In r²SCAN the H that is given off ends bonded to H159, and not as a free atom.", "The hybrids' values are single points on r²SCAN's path.", "In HSE06, HISS, LC-ωPBE, r²SCAN, r²SCAN+rVV10 and RPBE throughout the step a carrier stays in the stack's own bands, or on atoms further from the site, so the reacting atoms have another charge than the cell's, and the energies have no correction."], "conventions": "The reaction energy is the end's less the start's. Each is this route's own local minimum, with the reactants or the products side by side, and their lowest form can lie well under it. Atoms keep their numbers in the clean stack, but for added ones and the site's own H, which follow those, and z runs across the layers. Each near atom is given in one periodic image, so a bond may cross the cell's edge. An IAO charge is an atom's charge in our DFT code's intrinsic atomic orbitals.", "bonds_in_r²SCAN": {"broken": ["Al136–H159", "N291–H294"], "formed": ["H159–H294"]}, "barrier_eV": {"HSE06": 0.99, "HISS": 1.08, "LC-ωPBE": 1.04, "r²SCAN": 0.94, "r²SCAN+rVV10": 0.94, "RPBE": 0.84}, "reverse_barrier_eV": {"HSE06": 0.09, "HISS": 0.13, "LC-ωPBE": 0.13, "r²SCAN": 0.06, "r²SCAN+rVV10": 0.05, "RPBE": 0.04}, "reaction_energy_eV": {"HSE06": 0.89, "HISS": 0.95, "LC-ωPBE": 0.91, "r²SCAN": 0.88, "r²SCAN+rVV10": 0.89, "RPBE": 0.8}, "agreement_of_the_functionals": {"spread_of_the_barrier": "0.24 eV, or 24% of HSE06's barrier", "all_give_the_reaction_energy_one_sign": true}, "paths": {"r²SCAN": {"distance_along_it_angstrom": [0.0, 0.3, 0.59, 0.91, 1.25, 1.6, 1.96], "uncorrected_energy_eV": [0.0, 0.06, 0.34, 0.85, 0.94, 0.91, 0.88], "lengths_angstrom": {"Al136–H159": [1.62, 1.62, 1.66, 1.79, 1.89, 1.97, 2.02], "H159–H294": [1.7, 1.54, 1.29, 0.96, 0.81, 0.77, 0.76], "N291–H294": [1.02, 1.04, 1.11, 1.43, 1.75, 2.01, 2.25], "F293–H294": [2.58, 2.71, 2.87, 2.98, 3.08, 3.21, 3.39]}}}, "hydrogen's_vibrations_in_r²SCAN": {"moving_atoms_with_all_others_held": ["H159", "H294"], "harmonic_modes_per_cm": {"start": [661, 761, 981, 1023, 1842, 3251], "top": ["220i", 506, 729, 1037, 1168, 3160], "end": [357, 404, 615, 698, 920, 4028]}, "zero_point_energy_to_add_eV": {"barrier": {"H": -0.119, "D": -0.084}, "reverse_barrier": {"H": -0.026, "D": -0.019}, "reaction_energy": {"H": -0.093, "D": -0.066}}}, "rates": {"about": "Estimates as (kT/h) exp(−barrier/kT), with any zero-point term above, and with no entropy or tunnelling. They are for atoms that already lie as at that end, so the supply of a reactant isn't in them. A barrier under 0.15 eV has none, nor has a path with no top between its ends, or an end that is held or that lies over a dip. The isotope ratio is from the harmonic partition functions of the modes above. An error of 0.1 eV is a factor of 18 at 125 °C, and of 6 at 400 °C.", "forward at 125 °C": {"log10_per_second": {"HSE06": 1.9, "HISS": 0.8, "LC-ωPBE": 1.3, "r²SCAN": 2.5, "r²SCAN+rVV10": 2.5, "RPBE": 3.8}, "spread_in_decades": 3.0, "rate_over_that_with_D_for_every_moving_H": 2.7}, "forward at 400 °C": {"log10_per_second": {"HSE06": 6.6, "HISS": 6.0, "LC-ωPBE": 6.3, "r²SCAN": 7.0, "r²SCAN+rVV10": 7.0, "RPBE": 7.7}, "spread_in_decades": 1.7, "rate_over_that_with_D_for_every_moving_H": 1.9}}, "electrons_in_HSE06": {"gap of Al₀.₂₅Ga₀.₇₅N, eV": 3.72, "start": {"iao_charges": {"F293": -0.49, "H294": 0.31, "Ga137": 0.94}, "hirshfeld_spins": {"Ga150": 0.04, "Ga142": 0.03, "N135": 0.02, "Ga120": 0.02}}, "top": {"iao_charges": {"F293": -0.48, "H294": 0.15, "Ga137": 0.95}, "hirshfeld_spins": {"Ga150": 0.05, "Ga142": 0.03, "N135": 0.02, "Ga120": 0.02}}, "end": {"iao_charges": {"F293": -0.48, "H294": 0.08, "Ga137": 0.95}, "hirshfeld_spins": {"Ga150": 0.04, "Ga142": 0.03, "N135": 0.02, "Ga120": 0.02}}}, "ends_in_r²SCAN": {"start": [{"atom": "F293", "bonds_angstrom": {"Si201": 1.836, "Ga137": 2.011}, "bond_angles_degrees": [130.5]}, {"atom": "H294", "bonds_angstrom": {"N291": 1.022}}, {"atom": "Ga137", "bonds_angstrom": {"N121": 1.916, "N124": 1.919, "N132": 1.92, "F293": 2.011}, "bond_angles_degrees": [94.9, 102.8, 110.8, 114.0, 114.0, 118.9]}], "end": [{"atom": "F293", "bonds_angstrom": {"Si201": 1.835, "Ga137": 1.973}, "bond_angles_degrees": [131.7]}, {"atom": "H294", "bonds_angstrom": {"H159": 0.764}}, {"atom": "Ga137", "bonds_angstrom": {"N132": 1.919, "N124": 1.919, "N121": 1.928, "F293": 1.973}, "bond_angles_degrees": [95.3, 103.8, 109.8, 113.6, 114.4, 118.9]}]}, "near_atoms_in_r²SCAN_angstrom": {"start": {"H294": [0.68, 0.07, 0.68], "H159": [-0.48, 0.35, -0.53], "H186": [-0.46, 1.55, 0.48], "N291": [0.72, -0.4, 1.59], "Al136": [-0.45, 0.52, -2.14], "Si229": [0.51, -2.14, 1.37], "N185": [-0.28, 2.18, 1.27], "Si194": [-1.04, -0.41, 2.44], "N121": [0.88, -0.75, -2.67], "F293": [3.05, 0.02, -0.32], "Si203": [2.27, -0.05, 2.45], "Si193": [1.35, 2.71, 1.38], "N129": [-2.21, 0.1, -2.69], "Ga137": [2.68, -0.23, -2.28], "N281": [2.52, 1.52, 1.98], "N241": [3.83, -0.78, 2.04], "N124": [3.1, 1.58, -2.76], "Si201": [4.64, 0.1, 0.59], "Al106": [0.89, -0.75, -4.63], "N132": [3.91, -1.63, -2.77], "N157": [4.75, 1.96, -0.04], "N272": [5.26, -1.25, -0.35], "N92": [2.61, -0.2, -5.22]}, "top, those over 0.1 Å from the start": {"H294": [0.0, 0.0, 0.0], "H159": [-0.59, 0.15, -0.54], "Al136": [-0.42, 0.52, -2.38], "Si203": [2.19, -0.03, 2.38]}, "end, those over 0.1 Å from the start": {"H294": [-0.31, 0.02, -0.39], "H159": [-1.02, 0.22, -0.59], "H186": [-0.35, 1.46, 0.62], "Al136": [-0.44, 0.53, -2.49], "Si194": [-0.94, -0.4, 2.41], "Si203": [2.19, -0.03, 2.39]}}, "other_routes_in_r²SCAN": ["Its start relaxed to the end's bonds, or most of the way and its end relaxed to quite another structure.", "Its start relaxed to the end's bonds, or most of the way.", "Its start relaxed to the end's bonds, or most of the way."], "run_times": ["r²SCAN relaxation in our DFT code (292 atoms): 58 s on 16 vCPUs (AMD EPYC).", "r²SCAN single point with a search for lower states in our DFT code, 6 runs (291 to 293 atoms): 137 to 3,052 s each on 16 vCPUs (AMD EPYC, Intel Xeon).", "sketches of the reaction's routes from a model of springs: 4 s on 2 vCPUs (AMD EPYC).", "searches for saddles and their ends with a learned potential, and not DFT (293 atoms): 85 s on one shared H100.", "r²SCAN single point in our DFT code, 4 runs (293 atoms): 113 to 215 s each on 16 vCPUs (AMD EPYC, Intel Xeon).", "r²SCAN relaxation of a reaction's end in our DFT code, 15 runs (291 to 293 atoms): 130 to 930 s each on 16 vCPUs (AMD EPYC, Intel Xeon).", "search of the reaction's routes with the learned potential PET-MAD (293 atoms): 1,143 s on 16 vCPUs (Intel Xeon).", "r²SCAN elastic band in our DFT code, 2 runs (293 atoms): 1,379 to 1,486 s each on 32 vCPUs (AMD EPYC).", "HSE06 single point with a search for lower states in our DFT code, 5 runs (291 to 293 atoms): 1,315 to 1,708 s each on 32 vCPUs (AMD EPYC 9755, Intel Xeon).", "HSE06 single point with a search for lower states in our DFT code (292 atoms): 33 s on one H200.", "HISS single point with a search for lower states in our DFT code, 5 runs (291 to 293 atoms): 858 to 1,799 s each on 32 vCPUs (AMD EPYC, Intel Xeon).", "HISS single point with a search for lower states in our DFT code (292 atoms): 67 s on one H200.", "RPBE single point with a search for lower states in our DFT code, 6 runs (291 to 293 atoms): 109 to 442 s each on 16 vCPUs (AMD EPYC, Intel Xeon).", "r²SCAN+rVV10 single point with a search for lower states in our DFT code, 6 runs (291 to 293 atoms): 163 to 429 s each on 16 vCPUs (AMD EPYC, Intel Xeon).", "LC-ωPBE single point with a search for lower states in our DFT code, 5 runs (291 to 293 atoms): 2,734 to 5,600 s each on 32 vCPUs (AMD EPYC, Intel Xeon).", "LC-ωPBE single point with a search for lower states in our DFT code (292 atoms): 75 s on one H100.", "r²SCAN displacements of hydrogen in our DFT code, 3 runs (293 atoms): 692 to 2,003 s each on 16 vCPUs (AMD EPYC, Intel Xeon)."]}